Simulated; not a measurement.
{"material": "amorphous SiO₂/largely crystalline HfO₂ with an oxide layer of 75% Dy and 25% Ce", "family": "dipole layers between amorphous silica and largely crystalline hafnia", "design": {"dopant": "Ce", "codopant": "Dy", "share": 75}, "added_cations_1e14_per_cm2": {"Ce": 1.81, "Dy": 5.44}, "method": "Learned potentials made this structure. NEP89 quenched the two films, and PET-MAD relaxed them, and then, with every mass set to 25 u, melted the middle of the stack at 5000 K, held it at 3200 K for 4.5 ps, cooled it to 1400 K in 9 ps and then to 100 K, and relaxed it. r²SCAN in our DFT code at 500 eV (PAW, Γ point, dipole correction) then relaxed it for up to 12 steps, towards 0.12 eV/Å. Atoms tagged 0 stayed where the potentials put them, and those tagged 2 moved as one body. The undoped stacks' and crystalline oxides' values were calculated beforehand in our DFT code, with the same PAW files. A threshold shift is the vacuum step of a blank, which is the same stack with a layer of HfO₂, less this stack's. The learned potential is poor for open 4f shells, so it melted Y in place of Dy, and only the DFT relaxation tells the two apart. There Dy is trivalent, with its 4f electrons held in the core, so their levels are left out of the gap.", "check_against_measurements": "This method missed its check: for six elements, differences between mean shifts were 0.32 V off, where 0.25 was allowed and predicting no change gives 0.44. That supports a large change's direction, and not its size. The other quantities are unchecked. No measured shift was compared for Ce. Measured with Dy alone, in other stacks: about −0.25 V from a 1 nm cap, of which an unknown share reached the interface (Van Elshocht et al., Journal of Vacuum Science and Technology B 27, 209, 2009).", "limits": "There is no silicon channel, gate metal or fixed charge, and the layer was put at the interface by hand. The potentials have no explicit long-range electrostatics. PET-MAD's energies favour large dipoles more than r²SCAN's do, so it probably exaggerates differences between layers. The slab's free faces can set its gap. The melt's height is fixed by an assumed volume for each oxide, which the added thickness mostly repeats.", "note": "This is one small glass. Its step scatters from glass to glass by 0.6 to 1.2 V, depending on the layer, so only the mean of many is a prediction. A state's shares are as our DFT code divides it among the atoms, and another division would give other shares.", "caution": "Some of these results are doubtful; see the notes after them.", "zero_of_the_shifts": "The blank only adds HfO₂ to HfO₂, which should shift nothing, yet its vacuum step lies 0.26 ± 0.05 V from that of the stack with no layer, for an unknown cause. So the zero of these shifts is unsure by about that much, and those from the blank were mostly more negative than the measured ones.", "threshold_shift_of_all_cells_V": {"mean": -0.515, "standard_error": 0.065, "cells": 123, "mean_from_the_stack_with_no_layer": -0.246}, "r2SCAN": {"vacuum_step_hafnia_less_silica_eV": -1.262, "slab_gap_eV": 1.666, "highest_filled_state_shares": {"O": 0.94, "Si": 0.03, "Hf": 0.0, "Dy": 0.02, "Ce": 0.0}, "lowest_empty_state_shares": {"O": 0.03, "Si": 0.0, "Hf": 0.0, "Dy": 0.0, "Ce": 0.97}, "threshold_shift_V": -0.156, "largest_force_left_eV_per_angstrom": 1.231, "dopants": {"Ce": {"effective_coordination_number": 4.25, "oxygen_bond_angstrom": 2.152, "share_of_its_oxygens_on_Si": 0.62, "share_of_its_oxygens_on_Hf": 0.25}, "Dy": {"effective_coordination_number": 5.83, "oxygen_bond_angstrom": 2.285, "share_of_its_oxygens_on_Si": 0.37, "share_of_its_oxygens_on_Hf": 0.59}}, "Si_O_Si_bridges": 43, "oxygens_on_one_Si": 11, "O_O_bonds": 0}, "structure_from_the_learned_potentials": {"cell_angstrom": [10.5, 10.5, 29.0], "elements": "O O O O O O Si O O O O O Si Si O O Si O O Si O O Si Si O O O Si O Si Si O O O O O Si O O O Si O O Si Si Si O Si Si Si Si Si O O Si Si O O O O O Si O O Si O O O O O O O Hf O Hf Hf O Hf Hf Hf O Hf O O O O O O O Hf Hf O Hf Hf O O O O Hf O O O Hf O O O O Hf O O O O O Hf O O O Hf Hf Hf O Hf O O O Hf Hf O O O O O O O O O O Hf Hf O O O Hf O Dy Dy O Ce Dy O O Dy O O O O O O O O O Ce O Dy Dy", "tags": "110111010000111101000011111101010110011010100010111110011111100110000001211121212222122121212111212211212112111221112111122221221122122221211122111111111111111111111", "positions_angstrom": [[7.79, 4.747, 10.709], [6.788, 5.91, 13.659], [5.738, 10.232, 6.231], [2.484, 5.62, 11.134], [3.046, 8.05, 11.468], [2.588, 10.283, 10.234], [6.43, 6.566, 7.46], [1.41, 3.352, 12.059], [1.25, 0.537, 7.344], [0.655, 1.933, 5.224], [3.642, 8.702, 6.67], [6.142, 5.999, 8.981], [7.352, 9.897, 12.698], [6.394, 5.673, 10.516], [10.06, 1.305, 9.025], [4.619, 7.144, 13.103], [0.728, 7.141, 7.86], [4.648, 1.511, 10.341], [9.621, 7.134, 5.314], [8.644, 1.46, 8.199], [10.139, 5.967, 7.618], [3.02, 0.403, 5.551], [2.03, 4.815, 12.519], [0.172, 2.345, 12.202], [2.604, 9.916, 12.867], [9.447, 2.92, 11.262], [9.339, 7.026, 11.975], [3.345, 8.307, 13.16], [0.461, 9.756, 5.119], [6.197, 7.215, 12.877], [0.999, 1.764, 8.381], [0.718, 5.433, 13.29], [2.16, 6.698, 7.208], [1.288, 7.235, 9.413], [6.846, 2.424, 11.526], [4.944, 6.432, 6.745], [1.363, 0.512, 5.728], [7.817, 2.524, 9.117], [10.136, 8.983, 13.628], [7.773, 0.113, 7.973], [3.43, 0.919, 9.48], [8.379, 9.39, 5.802], [7.83, 0.599, 13.647], [7.14, 9.61, 6.859], [4.124, 10.233, 6.609], [3.674, 7.267, 7.38], [5.276, 4.796, 11.237], [10.28, 2.947, 6.209], [2.718, 7.039, 10.242], [9.767, 8.581, 12.108], [1.653, 10.09, 11.541], [7.982, 3.125, 10.597], [4.207, 9.083, 14.461], [0.056, 8.493, 7.265], [9.87, 8.713, 5.812], [5.548, 1.443, 11.661], [0.746, 0.916, 11.829], [0.542, 8.975, 11.211], [2.252, 7.544, 14.128], [2.114, 5.632, 16.6], [9.917, 2.348, 13.671], [9.252, 5.818, 6.262], [8.962, 2.128, 6.747], [6.59, 7.091, 11.304], [8.486, 1.887, 14.362], [9.746, 4.379, 5.618], [3.961, 7.389, 8.975], [6.796, 8.162, 7.523], [7.65, 5.815, 6.667], [4.055, 0.388, 8.102], [0.745, 3.134, 7.524], [2.298, 2.074, 9.263], [5.287, 6.807, 22.351], [6.845, 9.459, 17.609], [5.303, 0.355, 17.834], [8.742, 5.501, 18.637], [5.286, 2.923, 23.824], [7.0, 8.443, 19.661], [3.536, 4.219, 23.454], [1.931, 0.29, 17.544], [1.787, 2.923, 23.827], [7.038, 9.47, 23.452], [0.037, 0.44, 22.066], [7.036, 2.969, 21.87], [5.351, 6.747, 16.465], [5.289, 8.175, 23.822], [5.286, 0.115, 23.876], [3.565, 1.465, 18.248], [3.535, 2.968, 21.87], [1.746, 5.595, 18.59], [3.537, 9.469, 23.452], [7.154, 6.98, 18.322], [7.034, 4.219, 23.454], [0.021, 2.698, 19.445], [5.29, 9.619, 19.728], [7.519, 3.229, 14.322], [3.537, 0.441, 22.063], [3.768, 9.502, 17.589], [8.785, 6.805, 22.352], [0.04, 8.22, 21.866], [1.699, 9.439, 19.296], [8.868, 1.758, 20.307], [0.037, 9.467, 23.453], [1.733, 1.843, 20.279], [3.538, 5.692, 22.065], [3.452, 7.021, 18.3], [5.288, 2.019, 20.184], [1.786, 6.805, 22.35], [1.546, 9.228, 16.35], [3.66, 4.732, 19.27], [8.764, 3.397, 18.409], [8.787, 8.174, 23.823], [8.786, 0.116, 23.881], [7.179, 2.727, 19.781], [10.48, 6.907, 18.15], [5.306, 1.17, 16.03], [0.038, 2.967, 21.872], [8.682, 0.05, 17.487], [0.036, 8.225, 19.714], [3.419, 2.807, 19.727], [8.798, 6.98, 20.254], [5.288, 1.556, 22.352], [3.538, 8.218, 21.868], [1.786, 5.365, 23.878], [5.286, 5.365, 23.879], [5.259, 5.789, 18.299], [1.787, 1.555, 22.354], [8.788, 2.924, 23.827], [0.042, 4.732, 19.499], [6.76, 4.605, 19.235], [8.783, 5.365, 23.88], [7.035, 5.691, 22.065], [1.754, 6.997, 20.232], [7.04, 8.22, 21.867], [1.786, 8.173, 23.821], [7.039, 0.443, 22.064], [1.788, 0.114, 23.88], [3.559, 8.473, 19.658], [0.036, 4.219, 23.456], [5.062, 4.092, 16.949], [5.298, 7.069, 20.142], [7.046, 1.488, 18.167], [8.789, 1.556, 22.355], [0.034, 5.691, 22.066], [7.397, 7.402, 16.106], [7.152, 3.284, 16.611], [6.019, 10.41, 11.919], [9.104, 5.324, 13.171], [5.32, 4.19, 13.225], [1.772, 3.436, 18.234], [8.499, 9.515, 11.643], [2.973, 3.598, 16.362], [9.131, 6.592, 14.818], [8.891, 9.435, 19.294], [8.067, 5.293, 16.756], [0.037, 0.983, 18.049], [2.328, 1.494, 15.878], [8.607, 1.531, 15.937], [6.925, 8.544, 13.545], [4.766, 2.0, 12.959], [3.204, 4.466, 13.622], [0.31, 7.862, 15.281], [9.103, 9.005, 16.35], [3.826, 0.665, 14.507], [3.471, 7.729, 16.131]]}, "structure_after_r2SCAN": {"cell_angstrom": [10.5, 10.5, 29.0], "elements": "O O O O O O Si O O O O O Si Si O O Si O O Si O O Si Si O O O Si O Si Si O O O O O Si O O O Si O O Si Si Si O Si Si Si Si Si O O Si Si O O O O O Si O O Si O O O O O O O Hf O Hf Hf O Hf Hf Hf O Hf O O O O O O O Hf Hf O Hf Hf O O O O Hf O O O Hf O O O O Hf O O O O O Hf O O O Hf Hf Hf O Hf O O O Hf Hf O O O O O O O O O O Hf Hf O O O Hf O Dy Dy O Ce Dy O O Dy O O O O O O O O O Ce O Dy Dy", "tags": "110111010000111101000011111101010110011010100010111110011111100110000001211121212222122121212111212211212112111221112111122221221122122221211122111111111111111111111", "positions_angstrom": [[7.869, 4.9, 10.611], [6.852, 6.25, 13.692], [5.738, 10.232, 6.231], [2.617, 5.683, 11.028], [2.992, 8.159, 11.372], [2.784, 10.433, 10.288], [6.43, 6.566, 7.46], [1.631, 3.407, 11.956], [1.25, 0.537, 7.344], [0.655, 1.933, 5.224], [3.642, 8.702, 6.67], [6.142, 5.999, 8.981], [7.344, 10.177, 12.551], [6.418, 5.746, 10.522], [10.062, 1.291, 9.018], [4.634, 7.3, 12.971], [0.728, 7.141, 7.86], [4.739, 1.793, 10.201], [9.621, 7.134, 5.314], [8.644, 1.46, 8.199], [10.139, 5.967, 7.618], [3.02, 0.403, 5.551], [2.091, 4.923, 12.383], [0.29, 2.53, 12.045], [2.464, 10.025, 12.797], [9.602, 3.197, 11.12], [9.359, 7.305, 11.683], [3.323, 8.456, 13.01], [0.461, 9.756, 5.119], [6.208, 7.438, 12.774], [0.999, 1.764, 8.381], [0.693, 5.522, 12.978], [2.16, 6.698, 7.208], [1.282, 7.253, 9.403], [7.032, 2.523, 11.426], [4.944, 6.432, 6.745], [1.363, 0.512, 5.728], [7.889, 2.635, 9.04], [10.131, 9.307, 13.302], [7.773, 0.113, 7.973], [3.517, 1.066, 9.445], [8.379, 9.39, 5.802], [7.928, 0.831, 13.503], [7.14, 9.61, 6.859], [4.124, 10.233, 6.609], [3.674, 7.267, 7.38], [5.392, 4.891, 11.347], [10.28, 2.947, 6.209], [2.74, 7.101, 10.174], [9.726, 8.872, 11.802], [1.641, 10.251, 11.406], [8.1, 3.285, 10.495], [4.218, 9.268, 14.224], [0.056, 8.493, 7.265], [9.87, 8.713, 5.812], [5.607, 1.77, 11.552], [0.746, 1.088, 11.596], [0.51, 9.225, 10.888], [2.262, 7.675, 13.994], [2.206, 6.068, 16.325], [10.07, 2.505, 13.517], [9.252, 5.818, 6.262], [8.962, 2.128, 6.747], [6.654, 7.206, 11.234], [8.59, 2.164, 14.134], [9.746, 4.379, 5.618], [3.961, 7.389, 8.975], [6.796, 8.162, 7.523], [7.65, 5.815, 6.667], [4.055, 0.388, 8.102], [0.745, 3.134, 7.524], [2.314, 2.132, 9.214], [5.426, 7.2, 22.03], [7.014, 9.767, 17.428], [5.433, 0.613, 17.521], [9.004, 5.949, 18.268], [5.425, 3.316, 23.503], [7.204, 8.844, 19.352], [3.675, 4.612, 23.133], [2.054, 0.708, 17.238], [1.926, 3.317, 23.505], [7.177, 9.863, 23.13], [0.176, 0.833, 21.744], [7.175, 3.362, 21.548], [5.431, 7.011, 16.31], [5.428, 8.568, 23.501], [5.425, 0.509, 23.555], [3.763, 1.832, 17.898], [3.673, 3.362, 21.548], [1.904, 5.933, 18.278], [3.676, 9.863, 23.13], [7.342, 7.308, 18.058], [7.173, 4.612, 23.133], [0.161, 3.09, 19.155], [5.424, 9.928, 19.465], [7.701, 3.547, 14.031], [3.676, 0.834, 21.741], [3.819, 9.829, 17.402], [8.923, 7.199, 22.031], [0.179, 8.613, 21.544], [1.794, 9.85, 19.079], [8.993, 2.11, 19.972], [0.176, 9.86, 23.132], [1.882, 2.202, 19.942], [3.677, 6.085, 21.744], [3.529, 7.399, 18.111], [5.41, 2.359, 19.893], [1.925, 7.198, 22.028], [1.652, 9.592, 16.132], [3.86, 4.99, 18.687], [8.886, 3.853, 18.202], [8.926, 8.568, 23.502], [8.925, 0.509, 23.56], [7.286, 3.064, 19.438], [10.611, 7.286, 17.823], [5.44, 0.971, 15.648], [0.176, 3.36, 21.551], [8.8, 0.447, 17.226], [0.188, 8.611, 19.426], [3.566, 3.134, 19.366], [8.949, 7.336, 19.938], [5.427, 1.949, 22.03], [3.677, 8.612, 21.546], [1.925, 5.758, 23.556], [5.425, 5.758, 23.557], [5.391, 6.33, 18.217], [1.925, 1.949, 22.032], [8.927, 3.318, 23.506], [0.224, 5.128, 19.217], [6.604, 4.722, 18.514], [8.922, 5.758, 23.559], [7.174, 6.085, 21.743], [1.863, 7.361, 19.932], [7.179, 8.613, 21.545], [1.925, 8.567, 23.5], [7.178, 0.837, 21.743], [1.926, 0.508, 23.558], [3.614, 8.922, 19.385], [0.174, 4.612, 23.135], [5.151, 4.098, 15.652], [5.47, 7.408, 19.858], [7.133, 1.855, 17.828], [8.927, 1.95, 22.034], [0.173, 6.085, 21.745], [7.472, 7.719, 15.778], [7.293, 3.737, 16.322], [5.95, 10.703, 11.902], [9.104, 5.631, 12.913], [5.355, 4.466, 13.494], [1.864, 3.788, 17.912], [8.41, 9.779, 11.408], [2.988, 4.01, 15.859], [9.235, 7.002, 14.488], [9.055, 9.816, 19.039], [8.311, 5.692, 16.409], [0.153, 1.363, 17.744], [2.453, 1.818, 15.585], [8.69, 1.917, 15.733], [6.93, 8.806, 13.386], [4.829, 2.351, 12.837], [3.147, 4.684, 13.611], [0.348, 8.296, 15.021], [9.17, 9.394, 16.084], [3.88, 0.883, 14.201], [3.52, 8.011, 15.926]]}, "notes_on_the_results": {"known_limit": "Where our DFT code holds a lanthanide's 4f shell in the core, it uses pslibrary's PAW files with an added f projector. That projector was set by agreement with VASP, so a repeat in VASP isn't wholly independent. "}, "run_times": ["melt and quench of 2 cells with the learned potential PET-MAD, 64 runs (165 atoms): 2,135 to 6,013 s each on 4 vCPUs (AMD EPYC, Intel Xeon).", "r²SCAN relaxation in our DFT code, 128 runs (165 atoms): 300 to 4,334 s each on 16 vCPUs (AMD EPYC, Intel Xeon).", "HSE06 single point in our DFT code, 4 runs (165 atoms): 596 to 1,143 s each on 16 vCPUs (AMD EPYC, Intel Xeon)."]}